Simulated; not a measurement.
{"formula": "La11Co5In", "space_group": "C2/m", "property": "orbital make-up of the electronic states", "method": {"name": "r²SCAN, with Löwdin's projections of the states", "program": "our DFT code", "known_error": "In our tests on 61 crystals, our DFT code and VASP agreed within 0.05 eV on a centre and 1 point on a share nine times in ten, but another choice of orbitals often changes a share by 10 to 60% of itself, and typically moves a centre by 0.1 eV, or by 0.3 for an early metal's d and 0.7 for a metal's p."}, "notes": ["Our DFT code projects the states on free atoms' orbitals, made orthogonal by Löwdin's method, and our own script averages over energy, so counts and shares are approximate.", "A shell's centre is the mean energy of the middle 80% of its filled states, over all its element's atoms, and its marks are the means around their 10% and 90% points. Its count includes its share of the bonds, so a formally empty shell has one too.", "Energies are from the Fermi level, and states are counted down to −12 eV, or −17 for La 5d, In 5s and In 5p. A shell may have gaps between its marks, so its centre is a mean and needn't be a level. Weight in a distant band can pull a mark far out, and the centre too.", "Densities of states are of both spins, and are converged to about 5%, except beside narrow peaks and in dips. Those at the Fermi level are averaged over about 0.1 eV, so beside a steep edge they take in its tail.", "The rest of the states lies in shells that aren't named, such as most elements' outer s, or in no orbital, as between the atoms. Most metals' empty p shells aren't projected on, so their neighbours' counts and shares take in part of that weight.", "The d shell of La is wide enough to take in part of the neighbours' states, so its weight in the filled states and at the Fermi level can be too high.", "The f shell of La is empty in the free atom, so its count is mixed in from other states, and its weight in the filled states and at the Fermi level depends much on the projection.", "These states are calculated without spin–orbit coupling, which would split In 5p.", "The remaining notes are on the crystal's structure and ground state.", "r²SCAN puts the magnetic metals Cr, Fe and Co too low in energy beside many of their compounds, so one that has been made can seem unstable, most of all where that element is among its competing phases."], "caution": "The crystal's structure or ground state is in some doubt; see the notes after the results.", "values": {"filled_shells": {"La 5d": {"electrons_per_atom": 2.3, "centre_eV": -1.57, "lower_mark_eV": -2.7, "upper_mark_eV": -0.4}, "La 4f": {"electrons_per_atom": 0.2, "centre_eV": -1.36, "lower_mark_eV": -2.2, "upper_mark_eV": -0.3}, "Co 3d": {"electrons_per_atom": 7.9, "centre_eV": -1.64, "lower_mark_eV": -2.3, "upper_mark_eV": -0.9}, "In 5s": {"electrons_per_atom": 1.3, "centre_eV": -5.21, "lower_mark_eV": -5.4, "upper_mark_eV": -4.3}, "In 5p": {"electrons_per_atom": 2.3, "centre_eV": -1.07, "lower_mark_eV": -2.3, "upper_mark_eV": -0.3}}, "states_at_the_fermi_level_per_eV_per_atom": 0.74, "mean_states_per_eV_per_atom_in_ranges_from_the_fermi_level": {"−1.5 to 0 eV": 1.31, "−0.3 to 0 eV": 0.69, "0 to 0.3 eV": 0.83, "0 to 1.5 eV": 1.17}, "shares_at_the_fermi_level_percent": {"La 5d": 59, "Co 3d": 14, "In 5p": 6, "La 4f": 6, "the rest": 14}, "states_at_the_fermi_level_per_eV_per_atom_of_its_element": {"La 5d": 0.68, "La 4f": 0.072, "Co 3d": 0.35, "In 5s": 0.017, "In 5p": 0.8}}, "structure": {"cell": {"a": 11.201, "b": 13.736, "c": 6.955, "beta": 114.23}, "sites": [["La", "2a", 0, 0, 0], ["La", "4i", 0.3482, 0, 0.1302], ["La", "8j", 0.0873, 0.2313, 0.8114], ["La", "8j", 0.2119, 0.3774, 0.4462], ["Co", "2d", 0, 0.5, 0.5], ["Co", "8j", 0.176, 0.1794, 0.1865], ["In", "2c", 0, 0, 0.5]], "relaxed_in": "r²SCAN", "starting_structure": "a calculated one from the Alexandria database"}, "ground_state": {"method": "r²SCAN", "program": "our DFT code", "energy_above_hull_meV_per_atom": 90, "magnetic_order": "ferromagnetic", "kind_of_order_is_decided_in_this_method": false}, "notes_on_the_results": {"notes": ["Within 1.5 eV of the Fermi level the density of states, per eV and atom and averaged over about 0.1 eV, is highest (2.29) at −1.25 eV. It stays above half of that from −2.58 to −0.88 eV, which reaches beyond those 1.5 eV. Within 1.5 eV of the Fermi level it is lowest (0.69) at −0.20 eV.", "The remaining notes are on the crystal's structure and ground state.", "The magnetic order is undecided, since no order with opposed spins was tried. DFT often gives a metal weak moments that the real one lacks, so this one's may not be real."]}, "run_times": {"this_property": ["Our DFT code, r²SCAN single point with density of states, 2 runs (17 atoms, 704-point k-mesh for the density of states, spin-polarised): 7.2 min (150 k-points) and 13 min (441 k-points) on 16 vCPUs (AMD EPYC)."]}}